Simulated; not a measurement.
{"formula": "PtAu8", "space_group": "I4/mmm", "property": "optical response and colour of a metal", "method": {"name": "r²SCAN", "program": "dft", "known_error": "In our tests on 21 metals, its reflectance near 633 nm missed the measured one by 4 percentage points in the median, but by 19 to 28 in copper, TiN and AuAl₂, and in an earlier test by 38 in VN."}, "notes": ["The spectrum is that of independent particles, without local fields or spin–orbit coupling. The free electrons' damping isn't calculated, but taken as 0.1 eV. The transitions between bands are smeared by 0.1 eV, and their lifetimes, which would smooth peaks and dips, are left out.", "A reflectance is a flat surface's at normal incidence, and the colour is that of its mirror reflection in daylight. They and ε are means over polarisations. The film is free-standing and has that mean ε, and the sunlight is AM1.5G. The sphere is far smaller than the wavelength, and a value for a range is a mean over photon energy.", "r²SCAN puts the filled d bands of Au too high, so any transitions from them begin too low, in a true metal by some tenths of an eV.", "The lowest plasmon is taken as the first energy at which ε₁ rises through zero with an ε₂ under 2, or under 5 if that zero is sharp. The strongest peak of energy loss can lie far higher. Over 8 eV ε₁ often grazes zero, so the plasmon can be many eV wide, and another zero could have counted. Its energy hasn't been tested against measurement."], "values": {"unscreened_plasma_energy_of_free_electrons_eV": 7.01, "least_unscreened_plasma_energy_over_polarisations_eV": 6.45, "polarisation_of_plasmon_and_onset": "across c", "lowest_plasmon_eV": 23.63, "interband_onset_eV": null, "reflectance_percent": {"450 nm": 52, "550 nm": 59, "633 nm": 66, "650 nm": 68}, "permittivity_at_633_nm": {"ε1": -9.6, "ε2": 11}, "interband_ε2": {"0.5 eV": 116, "0.75 eV": 36, "1 eV": 13, "1.25 eV": 9.8, "1.5 eV": 11, "2 eV": 10, "3 eV": 8.4, "5 eV": 5.1}, "plasmonic_quality_−ε1/ε2_at_633_nm": 0.86, "colour_CIELAB": {"L*": 81, "a*": 2, "b*": 7, "C*": 8}, "sunlight_absorbed_by_an_opaque_piece_percent": 28, "daylight_through_a_10_nm_film_percent": 36, "width_of_hyperbolic_range_eV": 0.0, "absorption_of_a_small_sphere_in_water_um2_per_um3": {"400 to 700 nm": 25, "700 to 1350 nm": 3.8}, "mean_interband_ε2_from_800_to_2500_nm": 31}, "structure": {"cell": {"a": 8.628, "c": 4.166}, "sites": [["Pt", "2a", 0, 0, 0], ["Au", "8h", 0.3348, 0.3348, 0], ["Au", "8i", 0.3319, 0, 0]], "relaxed_in": "r²SCAN", "starting_structure": "a calculated one from the Alexandria database"}, "ground_state": {"method": "r²SCAN", "program": "dft", "energy_above_hull_meV_per_atom": 5, "magnetic_order": "none"}, "notes_on_the_results": {"notes": ["The free electrons' plasma energy is 7.01 eV (7.3 across c and 6.5 along c). The plasmon is given for light polarised across c, where the crystal conducts best. That polarisation's ε₁ first rises through zero at 5.30 eV, but with an ε₂ of 4.5 that is too damped to count as a plasmon. With such a loss a zero counts only if its width is under a fifth of its energy, and this one's width is 4.03 eV. The lowest zero that is sharp, or has little loss, is the plasmon at 23.63 eV.", "For light polarised across c, the ε₂ of the transitions between bands is already over 1 at 0.3 eV, the lowest energy that is looked at, so no onset is given. A clear window, in which it stays under 1 just above the plasmon, is looked for only where the plasmon lies under 5 eV.", "At 633 nm, depending on the polarisation, it reflects 65% across c and 68% along c, a contrast of 3 points.", "The absorption of a small sphere of it in water has no strong, clear peak between 0.5 and 5 eV, but rises to 75 μm² per μm³ by 5 eV. The sphere's plasmon needs ε₁ near −3.5 and a small ε₂."]}, "run_times": {"this_property": ["r²SCAN single point with independent-particle optics (9 atoms, 375 k-points, 138 bands, k·p interpolation between the k-points): 60 s on 4 vCPUs (AMD EPYC)."]}}